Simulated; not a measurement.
{"formula": "C14H8F12FeP2", "space_group": "C2/c", "property": "Mössbauer parameters", "of": {"nucleus": "57Fe"}, "method": {"name": "r²SCAN+rVV10", "program": "dft", "known_error": "In our tests its isomer shifts missed 37 measured ones by 0.07 mm/s on average, and its splittings were typically a quarter off, but far more in FeSi, FeP and FeSe and where d orbitals are nearly degenerate."}, "notes": ["The parameters are for atoms at rest. Velocities are for the γ ray of 14.41 keV. The splitting has the sign of eQVzz, for the excited level's tabulated quadrupole moment Q of +160 mb (Stone, IAEA, INDC(NDS)-0833, 2021).", "The isomer shift is against α-iron, at room temperature, from the density at the nucleus by a straight line that is fitted to the measured shifts of 37 sites.", "The remaining notes are on the crystal's structure and ground state.", "In a crystal of molecules, the gap in r²SCAN+rVV10 was typically 35 to 45% narrower than by G₀W₀ in our tests."], "caution": "The crystal's structure or ground state is in some doubt; see the notes after the results.", "values": {"sites": {"Fe": {"isomer_shift_mm_per_s": 0.42, "quadrupole_splitting_mm_per_s": 1.87, "Vzz_1e21_V_per_m2": 11.1, "asymmetry": 0.29, "Vzz_axis": "at 34° to its shortest bond (to C)"}}}, "structure": {"cell": {"a": 17.352, "b": 9.496, "c": 12.21, "beta": 126.89}, "sites": [["Fe", "4e", 0, 0.2347, 0.25], ["C", "8f", 0.0431, 0.2522, 0.9573], ["C", "8f", 0.1089, 0.1989, 0.2369], ["C", "8f", 0.1109, 0.3428, 0.2758], ["C", "8f", 0.1181, 0.1099, 0.3401], ["C", "8f", 0.1219, 0.3413, 0.4008], ["C", "8f", 0.1268, 0.1988, 0.4406], ["C", "8f", 0.2338, 0.1777, 0.1669], ["P", "8f", 0.1085, 0.1207, 0.1031], ["H", "8f", 0.1039, 0.4351, 0.2193], ["H", "8f", 0.119, -0.0038, 0.3399], ["H", "8f", 0.1238, 0.433, 0.4544], ["H", "8f", 0.1332, 0.1638, 0.5298], ["F", "8f", 0.0491, 0.2115, 0.634], ["F", "8f", 0.0408, 0.3862, -0.0093], ["F", "8f", 0.0834, 0.2538, 0.8914], ["F", "8f", 0.2034, 0.379, 0.7075], ["F", "8f", 0.2505, 0.1822, 0.8209], ["F", "8f", 0.243, 0.3718, 0.9129]], "relaxed_in": "r²SCAN+rVV10", "starting_structure": "a measured one from the Crystallography Open Database"}, "ground_state": {"method": "r²SCAN+rVV10", "program": "dft", "energy_above_hull_meV_per_atom": 457, "magnetic_order": "none"}, "notes_on_the_results": {"notes": ["By Löwdin's projections, Fe's d orbitals hold 6.87 electrons, and dxy + dx²−y² − (dxz + dyz)/2 − dz² is +0.61, with z along the axis of Vzz. These counts move charge from anions to cations, so they compare only between sites with like neighbours, and to about 0.03 electron. A positive imbalance makes Vzz more positive, but uneven p orbitals, which aren't counted, often outweigh it.", "The remaining notes are on the crystal's structure and ground state.", "The crystal's relaxation moved far from the starting structure.", "Its volume ends 8% smaller than in the measured structure from which it began. The calculation leaves out thermal and zero-point expansion."]}, "run_times": {"this_property": ["r²SCAN+rVV10 single point with electric field gradients (74 atoms, 48 k-points): 39 s on 16 vCPUs (Intel Xeon).", "r²SCAN+rVV10 single point (74 atoms, 48 k-points): 66 s on 16 vCPUs (Intel Xeon).", "Together these used 28 vCPU-minutes."]}}